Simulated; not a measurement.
{"formula": "Cs2AgSbCl6", "space_group": "Fm-3m", "property": "relaxed structure and ground state", "method": {"name": "PBEsol", "program": "dft", "in_general": "The crystal is relaxed with density functional theory in a plane-wave PAW code, using PBEsol, a GGA functional, with spin. DFT starts from a learned potential's guess (PET-MAD or PET-OMat) where that lies near the starting structure, and from the starting structure too where the guess goes far. A few collinear magnetic orders are tried wherever a moment survives, and the relaxation keeps the starting symmetry unless such an order lowers it. All this is at 0 K, for perfectly ordered crystals, without zero-point energy, spin–orbit coupling, a Hubbard U or long-range dispersion forces."}, "values": {"volume_Å3_per_atom": 29.55, "density_g_per_cm3": 3.98, "formation_energy_eV_per_atom": -1.353, "band_gap_eV": 1.13, "least_direct_gap_eV": 2.25, "magnetic_order": "none"}, "structure": {"cell": {"a": 10.573}, "sites": [["Cs", "8c", 0.25, 0.25, 0.25], ["Ag", "4a", 0, 0, 0], ["Sb", "4b", 0.5, 0.5, 0.5], ["Cl", "24e", 0.2503, 0, 0]], "relaxed_in": "PBEsol", "starting_structure": "a measured one from the Crystallography Open Database", "before_relaxation": {"space_group": "Fm-3m", "cell": {"a": 10.664}, "sites": [["Cs", "8c", 0.25, 0.25, 0.25], ["Ag", "4a", 0, 0, 0], ["Sb", "4b", 0.5, 0.5, 0.5], ["Cl", "24e", 0.2537, 0, 0]]}}, "measured": ["Measured at 213 K: a = 10.664 Å (Tran et al., Materials Horizons, 2017; COD 1546185). The relaxed volume is 2.5% smaller. In the measured cell, the relaxed fractional coordinates put every atom within 0.04 Å of its measured place."], "notes_on_the_results": {"notes": ["Relaxed Cs₂AgSbCl₆: space group Fm-3m, 10 atoms in the primitive cell, 29.55 Å³ per atom, 3.98 g/cm³", "Neighbours: Cs has 12 Cl at 3.74 Å [CsCl₁₂ cuboctahedron]. Ag has 6 Cl at 2.65 Å [AgCl₆ octahedron]. Sb has 6 Cl at 2.64 Å [SbCl₆ octahedron]. Cl has 1 Sb at 2.64 Å, 1 Ag at 2.65 Å (Sb–Cl–Ag 180°) and 4 Cs at 3.74 Å.", "Formation energy: −1.353 eV per atom, from bcc Cs (space group Im-3m), fcc Ag (space group Fm-3m), rhombohedral Sb (space group R-3m) and Cl₂ molecules.", "Magnetism: no moments survive from a start with parallel spins.", "Band gap (PBEsol): 1.13 eV, indirect, from X to L. The least direct gap is 2.25 eV, at a point near k = (0.78, 0.44, 0.22). Here k is in the reciprocal axes of the conventional cell."]}, "run_times": {"this_calculation": ["PBEsol single point, 2 runs (10 atoms): 6 s (3×3×3 k-mesh, spin-polarised) and 8 s (5×5×5 k-mesh) on 4 vCPUs (Intel Xeon).", "PBEsol relaxation (10 atoms, 3×3×3 k-mesh, 5 steps): 14 s on 4 vCPUs (Intel Xeon).", "PBEsol single point with band energies, 2 runs (10 atoms, 3×3×3 k-mesh): 7 s (bands at 22 k-points) and 15 s (bands at 14 k-points) on 4 vCPUs (Intel Xeon).", "Together these used 3.3 vCPU-minutes."]}}